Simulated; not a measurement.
{"film": "amorphous Al₂O₃", "guest": "Y", "charge": "+3", "method": "Plane-wave PAW DFT in our DFT code, at Γ, in fixed periodic cells with one added atom of the guest. Many starts were proposed by a learned potential, and r²SCAN found every structure here, with a cutoff of 330 eV, coarse grids and a held total spin. Energies are single points at those structures, with a free spin and the program's search for lower electronic states, in r²SCAN, r²SCAN+rVV10 and PBEsol at 570 eV, and in HSE06 and DD-PBE0 at 510 eV. (The cutoffs are smooth, and the program's warnings quote their upper ends, 10% higher.) Another method may prefer another site, spin or path than r²SCAN's. DD-PBE0 is PBE0 with 1/ε∞ of exact exchange, here 0.36. A full shell with a wide gap was tested for a magnetic state only in r²SCAN. There is no spin–orbit coupling, and no thermal or zero-point term. A cell's highest filled and lowest empty Kohn–Sham levels are given where they lie at the guest, shifted for its images, which can put them outside the gap.", "cells": "The film is modelled by 6 periodic cells, with no surface, which were chosen from 8 for a low energy and a wide gap. First the learned potential PET-MAD-S 1.6 quenched them from the melt at a median rate of about 60 K/ps, with springs to keep hot anions from pairing. r²SCAN, in an earlier build of our DFT code, then aged each by keeping whichever of over 100 local disturbances lowered it, and r²SCAN+rVV10 relaxed it to zero stress. This record uses 4 of them.", "check_against_measurements": "This film and charge haven't been checked. In the method's main check, which it missed, singly charged ions' barriers in SiO₂ and As₂Se₃ were about a quarter too low. Six looser comparisons were from 56% too low to 31% too high, and four disputed or doubtful measurements were missed by factors of 2 to 9.", "known_errors": "Cells' barriers scatter by a median 21% of their mean. A missed chain leaves a barrier too high, and a missed site too low. Searched twice as hard from another seed, 11 barriers under 2.8 eV moved by a mean of 7% (37% at worst). Higher ones are usually too high: 11 moved by a mean of 12% (39% at worst), mostly downwards. The RPA, at r²SCAN's structures, differed from 113 full shells' barriers by a mean of 4%, and VASP's r²SCAN from 14 barriers by 1%. In cells four times as large, 9 barriers at charge +1 moved by a mean of 1.4%, and 3 other saddles weren't found again. Real films have rarer and deeper traps, and other defects, than a few small cells do.", "film_alone": {"atoms_in_a_cell": {"Al": 44, "O": 66}, "density_g_per_cm3": 3.18, "r²SCAN_permittivity_at_Γ_as_a_median_of_three_cells": {"static": 7.99, "optical": 2.79}, "gap_at_Γ_eV": {"r²SCAN": 4.46, "r²SCAN+rVV10": 4.38, "PBEsol": 3.7, "HSE06": 5.53, "DD-PBE0": 7.41}}, "definitions": "A cell's barrier is the highest top on the lowest chain of hops found that takes the guest from its lowest site to a site at least 10 Å away, and counts from the lowest site. The search, in r²SCAN, pulled the guest from the low sites in many directions, ran elastic bands between some of them, converged the saddles that mattered, and relaxed to both sides of each. The other methods were run only at the first site and r²SCAN's one or two highest tops, so they can miss their own highest. It's that atom's own barrier, with no field and no other defect. The charge is the whole cell's, and the barrier has no correction for its images. The film's strain energy is that of its atoms as they stand, with the guest taken away, over the untouched film. Its lasting change compares the last site with the first, each emptied and relaxed. Two of the film's atoms count as bonded up to 0.33 Å over their covalent radii's sum, unless both are Si, Ge, B or P and they share two or more N, O or C neighbours. A bond is listed as broken or made only if their distance also changes by over 0.5 Å, and a metal's contacts with metals, Si or Ge aren't listed.", "this_charge's_mean_energy_over_the_stablest_at_mid-gap_eV": {"r²SCAN": 0.0, "HSE06": 0.0}, "mean_barrier_eV": {"r²SCAN": 4.99, "r²SCAN+rVV10": 4.97, "PBEsol": 4.62, "HSE06": 5.0, "DD-PBE0": 5.14}, "methods_spread_percent_of_r²SCAN's": 10, "methods_agree_on_the_cells'_order": false, "rates": {"about": "log₁₀ of the rate a second of such a move, from each method's mean barrier, with an assumed prefactor of 10¹³ a second, no field, and the film and the charge unchanged. An error of 0.2 eV is 1.5 powers of ten at 400 °C.", "100 °C": {"r²SCAN": -54.4, "r²SCAN+rVV10": -54.1, "PBEsol": -49.4, "HSE06": -54.5, "DD-PBE0": -56.4, "r²SCAN's_slowest_and_fastest_cells": [-61.2, -50.0]}, "400 °C": {"r²SCAN": -24.4, "r²SCAN+rVV10": -24.2, "PBEsol": -21.6, "HSE06": -24.4, "DD-PBE0": -25.5, "r²SCAN's_slowest_and_fastest_cells": [-28.1, -21.9]}}, "by_cell": {"cell 1": {"search": "18 paths that a learned potential proposed, 603 pulls and 16 bands met 242 sites and 85 converged saddles, in 24,781 force calls, of which the last 4,736 gained little or nothing. It had gone on from a lower site that was found after it first ended.", "barrier_eV": {"r²SCAN": 4.68, "r²SCAN+rVV10": 4.66, "PBEsol": 4.32, "HSE06": 4.68, "DD-PBE0": 4.77}, "r²SCAN": {"lowest_site": {"film's_bonds_changed": {"broken": {"Al–O": 7}, "made": {"Al–O": 6}}, "neighbours_Å": "O 2.21, O 2.22, O 2.23, O 2.46, O 2.50, O 2.54, O 2.79, O 2.81", "guest's_Bader_charge_e": 2.28, "cell's_moment_μB": 0, "film's_strain_energy_eV": 5.38, "atoms_within_3.6_Å_of_the_guest_xyz": "O 1.21 -1.71 0.71; O 0.33 1.36 -1.72; O -1.47 -0.59 -1.58; O -1.86 1.57 -0.36; O 1.24 2.05 0.69; O -1.90 -0.31 1.65; O 2.76 0.19 -0.31; O 1.64 -0.93 -2.08; Al -1.43 1.18 -2.18; Al 2.58 -1.62 -0.58; Al 0.98 2.89 -0.91; Al -3.02 0.82 0.72; Al 2.09 0.83 -2.50; Al 2.97 1.43 0.90; Al 0.46 -3.18 1.26; Al -2.83 -1.89 0.97; O -1.34 -3.05 1.36"}, "highest_top": {"distance_from_the_lowest_site_Å": 5.6, "film's_bonds_changed_since_then": {"broken": {"Al–O": 10}, "made": {"Al–O": 8}}, "neighbours_Å": "O 2.19, O 2.30, O 2.31, O 2.40, O 2.43, O 2.52, O 2.76", "guest's_Bader_charge_e": 2.23, "cell's_moment_μB": 0, "film's_strain_energy_eV": 8.25, "atoms_within_3.6_Å_of_the_guest_xyz": "O 0.92 0.22 -1.97; O -1.71 -1.35 -0.76; O 1.75 -1.35 0.68; O -2.17 0.88 0.49; O -0.63 -1.85 1.45; O 0.04 2.27 1.09; O -0.55 2.17 -1.62; Al 0.81 -1.40 2.46; Al -0.61 -3.00 -0.03; Al -0.57 0.80 -2.93; Al -3.03 -0.76 0.38; Al -2.26 2.00 -1.06; Al 2.42 1.13 -1.76; Al 0.49 3.26 -0.57; O -2.33 0.72 -2.30; O 3.31 0.46 -0.35; O 1.90 -0.04 2.79; Al -1.84 2.38 1.55"}, "hops": [{"top_eV": 4.17, "neighbours_at_the_top_Å": "O 2.11, O 2.12, O 2.14, O 2.17, O 2.60, O 2.61", "next_site_eV": 2.05, "neighbours_there_Å": "O 2.20, O 2.23, O 2.26, O 2.32, O 2.39, O 2.48, O 2.54, O 3.07", "guest_moves_Å": 5.8, "film's_largest_move_Å": 1.5, "lesser_sites_passed": 9}, {"top_eV": 4.68, "neighbours_at_the_top_Å": "O 2.19, O 2.30, O 2.31, O 2.40, O 2.43, O 2.52, O 2.76", "next_site_eV": 1.96, "neighbours_there_Å": "O 2.12, O 2.16, O 2.18, O 2.23, O 2.74, O 2.82, O 2.86", "guest_moves_Å": 5.4, "film's_largest_move_Å": 2.0, "lesser_sites_passed": 9}, {"top_eV": 4.05, "neighbours_at_the_top_Å": "O 2.13, O 2.16, O 2.20, O 2.29, O 2.50, O 2.51, O 3.16", "next_site_eV": 2.28, "neighbours_there_Å": "O 2.10, O 2.11, O 2.25, O 2.35, O 2.36, O 2.39, O 3.09", "guest_moves_Å": 1.1, "film's_largest_move_Å": 1.9, "lesser_sites_passed": 1}, {"top_eV": 4.49, "neighbours_at_the_top_Å": "O 2.11, O 2.12, O 2.27, O 2.71, O 2.71, O 2.79, O 2.82, O 2.83, O 2.93, O 3.05", "next_site_eV": 3.16, "neighbours_there_Å": "O 2.09, O 2.24, O 2.24, O 2.28, O 2.35, O 2.40, O 3.07", "guest_moves_Å": 1.9, "film's_largest_move_Å": 1.7, "lesser_sites_passed": 2}, {"top_eV": 4.32, "neighbours_at_the_top_Å": "O 1.98, O 2.21, O 2.27, O 2.32, O 2.42, O 2.74, O 3.00", "next_site_eV": 2.47, "neighbours_there_Å": "O 2.06, O 2.18, O 2.19, O 2.38, O 2.39, O 2.44, O 2.46, O 3.01", "guest_moves_Å": 2.6, "film's_largest_move_Å": 1.5, "lesser_sites_passed": 4}, {"top_eV": 4.62, "neighbours_at_the_top_Å": "O 2.11, O 2.15, O 2.17, O 2.29, O 2.68, O 2.70, O 2.84, O 2.97", "next_site_eV": 2.01, "neighbours_there_Å": "O 2.18, O 2.24, O 2.37, O 2.43, O 2.53, O 2.57, O 2.89, O 3.11", "guest_moves_Å": 4.1, "film's_largest_move_Å": 1.2, "lesser_sites_passed": 5}], "film's_bonds_changed_at_the_end": {"broken": {"Al–O": 9}, "made": {"Al–O": 11}}, "lasting_change_in_the_film_eV": -0.26}}, "cell 2": {"search": "19 paths that a learned potential proposed, 503 pulls and 13 bands met 233 sites and 78 converged saddles, in 21,910 force calls, of which the last 4,769 gained little or nothing. It had gone on from a lower site that was found after it first ended.", "barrier_eV": {"r²SCAN": 5.11, "r²SCAN+rVV10": 5.12, "PBEsol": 4.83, "HSE06": 5.11, "DD-PBE0": 5.29}, "r²SCAN": {"lowest_site": {"film's_bonds_changed": {"broken": {"Al–O": 12}, "made": {"Al–O": 10}}, "neighbours_Å": "O 2.10, O 2.22, O 2.26, O 2.32, O 2.35, O 2.35, O 2.86", "guest's_Bader_charge_e": 2.24, "cell's_moment_μB": 0, "film's_strain_energy_eV": 4.36, "atoms_within_3.6_Å_of_the_guest_xyz": "O 0.72 -1.72 0.96; O 1.39 -0.12 -1.73; O -0.64 -1.72 -1.32; O -0.60 0.23 2.23; O 2.03 1.07 0.50; O -1.45 0.62 -1.75; Al 0.27 0.98 -2.57; O 0.47 2.42 -1.45; Al 0.53 -1.13 2.69; Al 0.75 -1.71 -2.58; Al 2.00 2.54 -0.52; Al -2.01 -1.09 -2.34; O 2.22 -0.54 2.44; Al -2.46 0.26 2.32; Al 2.63 -1.89 1.22; Al 3.40 0.27 -0.68; O 3.11 -1.60 -0.45; O -2.86 -1.28 1.64; Al -0.47 1.90 3.00"}, "highest_top": {"distance_from_the_lowest_site_Å": 4.9, "film's_bonds_changed_since_then": {"broken": {"Al–O": 6}, "made": {"Al–O": 8}}, "neighbours_Å": "O 2.02, O 2.12, O 2.23, O 2.43, O 2.72, O 2.72, O 2.85, O 3.01", "guest's_Bader_charge_e": 2.21, "cell's_moment_μB": 0, "film's_strain_energy_eV": 7.25, "atoms_within_3.6_Å_of_the_guest_xyz": "O 0.06 0.23 2.00; O -0.99 1.44 -1.20; O 2.18 -0.39 -0.21; O -0.17 -2.01 -1.36; O -2.00 -1.37 1.23; O 0.90 2.54 0.36; Al -0.62 -1.47 2.29; O 0.71 -2.39 1.38; Al 1.56 -2.48 -0.20; Al -0.28 0.96 -2.82; O 1.04 -0.19 -2.82; Al -2.15 2.17 0.04; Al -2.01 -2.31 -1.35; Al 2.66 -0.16 -2.03; Al 2.50 2.30 -0.22; O -3.26 0.98 0.46; O -3.14 -1.10 -0.95; Al 0.65 1.08 3.37"}, "hops": [{"top_eV": 4.62, "neighbours_at_the_top_Å": "O 1.95, O 2.12, O 2.17, O 2.38, O 2.52, O 2.71, O 2.79, O 3.02", "next_site_eV": 3.72, "neighbours_there_Å": "O 2.12, O 2.16, O 2.23, O 2.27, O 2.30, O 2.32", "guest_moves_Å": 4.2, "film's_largest_move_Å": 1.5}, {"top_eV": 5.11, "neighbours_at_the_top_Å": "O 2.02, O 2.12, O 2.23, O 2.43, O 2.72, O 2.72, O 2.85, O 3.01", "next_site_eV": 3.66, "neighbours_there_Å": "O 2.07, O 2.11, O 2.11, O 2.23, O 2.23, O 3.13", "guest_moves_Å": 1.9, "film's_largest_move_Å": 1.0, "lesser_sites_passed": 3}, {"top_eV": 4.08, "neighbours_at_the_top_Å": "O 2.10, O 2.13, O 2.14, O 2.21, O 2.26, O 3.15", "next_site_eV": 2.79, "neighbours_there_Å": "O 2.11, O 2.19, O 2.29, O 2.35, O 2.47, O 2.59, O 2.65", "guest_moves_Å": 1.7, "film's_largest_move_Å": 1.2}, {"top_eV": 3.02, "neighbours_at_the_top_Å": "O 2.13, O 2.19, O 2.29, O 2.34, O 2.46, O 2.55, O 2.71, O 2.97", "next_site_eV": 2.44, "neighbours_there_Å": "O 2.12, O 2.22, O 2.28, O 2.33, O 2.44, O 2.53, O 2.76, O 2.91", "guest_moves_Å": 0.1, "film's_largest_move_Å": 0.9, "lesser_sites_passed": 1}, {"top_eV": 5.04, "neighbours_at_the_top_Å": "O 2.16, O 2.24, O 2.31, O 2.32, O 2.87, O 2.96, O 3.00, O 3.11", "next_site_eV": 3.22, "neighbours_there_Å": "O 2.10, O 2.12, O 2.34, O 2.54, O 2.65, O 2.73, O 2.74, O 2.78", "guest_moves_Å": 3.3, "film's_largest_move_Å": 1.2}, {"top_eV": 4.28, "neighbours_at_the_top_Å": "O 2.07, O 2.15, O 2.18, O 2.26, O 2.51, O 3.11, O 3.13", "next_site_eV": 2.0, "neighbours_there_Å": "O 2.19, O 2.20, O 2.22, O 2.28, O 2.36, O 2.44", "guest_moves_Å": 2.4, "film's_largest_move_Å": 1.4, "lesser_sites_passed": 1}], "film's_bonds_changed_at_the_end": {"broken": {"Al–O": 22}, "made": {"Al–O": 23}}, "lasting_change_in_the_film_eV": 2.22}}, "cell 3": {"search": "16 paths that a learned potential proposed, 1105 pulls and 36 bands met 487 sites and 161 converged saddles, in 51,381 force calls, of which the last 7,445 gained little or nothing. It had gone on from a lower site that was found after it first ended.", "barrier_eV": {"r²SCAN": 4.66, "r²SCAN+rVV10": 4.62, "PBEsol": 4.04, "HSE06": 4.7, "DD-PBE0": 4.91}, "r²SCAN": {"lowest_site": {"film's_bonds_changed": {"broken": {"Al–O": 36}, "made": {"Al–O": 38}}, "neighbours_Å": "O 2.20, O 2.25, O 2.27, O 2.27, O 2.30, O 2.58, O 3.13", "guest's_Bader_charge_e": 2.3, "cell's_moment_μB": 0, "highest_filled_level": {"over_the_film's_valence_edge_eV": -1.5, "share_on_the_guest": 0.0}, "film's_strain_energy_eV": 4.79, "atoms_within_3.6_Å_of_the_guest_xyz": "O -0.83 -1.12 1.70; O 0.73 -0.96 -1.90; O -2.00 -0.47 -0.97; O 1.58 0.48 1.56; O 0.82 2.04 -0.68; O 1.55 -2.03 0.38; Al 2.23 -1.48 -1.12; O -1.98 2.35 -0.56; O 3.06 0.01 -0.75; Al 1.36 -0.70 2.81; Al 2.50 1.66 -1.29; Al 1.84 2.25 1.54; Al -2.90 1.01 -1.21; Al -2.28 -0.45 2.44; O 0.05 2.38 2.42; Al -0.50 3.22 -1.20; Al -2.31 -2.04 -1.70; O -2.68 1.16 2.09"}, "highest_top": {"distance_from_the_lowest_site_Å": 7.8, "film's_bonds_changed_since_then": {"broken": {"Al–O": 15}, "made": {"Al–O": 15}}, "neighbours_Å": "O 2.01, O 2.29, O 2.33, O 2.37, O 2.61, O 2.69, O 2.85, O 2.90, O 2.94", "guest's_Bader_charge_e": 2.21, "cell's_moment_μB": 0, "film's_strain_energy_eV": 7.23, "atoms_within_3.6_Å_of_the_guest_xyz": "O -0.70 -1.86 0.27; O -0.68 2.14 -0.46; O 1.19 0.77 -1.86; O 2.17 -0.94 -0.13; O -1.15 -0.33 2.32; O 1.86 1.65 1.02; Al -0.31 1.56 -2.27; O -1.44 0.29 -2.44; Al 2.03 -0.75 -1.89; O 0.80 -2.04 -1.90; Al -0.53 -2.02 2.05; Al 0.41 2.73 0.97; O -2.85 0.55 0.40; Al 0.61 -2.97 -0.26; O -0.64 2.38 2.31; O 1.11 -2.83 1.58; Al -2.53 2.31 -0.11"}, "hops": [{"top_eV": 2.29, "top_is": "the highest point of a pull or a band, as no saddle converged", "neighbours_at_the_top_Å": "O 2.08, O 2.23, O 2.23, O 2.26, O 2.45, O 2.79", "next_site_eV": 0.2, "neighbours_there_Å": "O 2.23, O 2.25, O 2.27, O 2.28, O 2.46, O 2.46, O 2.63, O 2.82", "guest_moves_Å": 0.9, "film's_largest_move_Å": 1.1, "lesser_sites_passed": 1}, {"top_eV": 1.3, "neighbours_at_the_top_Å": "O 2.25, O 2.28, O 2.33, O 2.34, O 2.38, O 2.39, O 2.40, O 2.90", "next_site_eV": 1.1, "neighbours_there_Å": "O 2.23, O 2.26, O 2.30, O 2.32, O 2.39, O 2.41, O 2.62, O 2.69", "guest_moves_Å": 0.5, "film's_largest_move_Å": 1.6, "lesser_sites_passed": 1}, {"top_eV": 3.37, "neighbours_at_the_top_Å": "O 2.09, O 2.16, O 2.18, O 2.18, O 2.56, O 2.66, O 2.73", "next_site_eV": 3.14, "neighbours_there_Å": "O 2.11, O 2.13, O 2.18, O 2.28, O 2.29, O 2.83, O 3.06", "guest_moves_Å": 3.1, "film's_largest_move_Å": 1.5, "lesser_sites_passed": 3}, {"top_eV": 3.99, "top_is": "the highest point of a pull or a band, as no saddle converged", "neighbours_at_the_top_Å": "O 2.12, O 2.16, O 2.29, O 2.36, O 2.36, O 2.65, O 2.77, O 2.82, O 3.02", "next_site_eV": 2.84, "neighbours_there_Å": "O 2.16, O 2.23, O 2.28, O 2.30, O 2.34, O 2.35", "guest_moves_Å": 3.5, "film's_largest_move_Å": 1.8, "lesser_sites_passed": 6}, {"top_eV": 3.35, "neighbours_at_the_top_Å": "O 2.13, O 2.14, O 2.21, O 2.40, O 2.41, O 2.43", "next_site_eV": 0.96, "neighbours_there_Å": "O 2.09, O 2.22, O 2.27, O 2.33, O 2.40, O 2.64, O 2.96", "guest_moves_Å": 0.5, "film's_largest_move_Å": 1.9}, {"top_eV": 4.66, "neighbours_at_the_top_Å": "O 2.01, O 2.29, O 2.33, O 2.37, O 2.61, O 2.69, O 2.85, O 2.90, O 2.94", "next_site_eV": 0.53, "neighbours_there_Å": "O 2.12, O 2.30, O 2.33, O 2.36, O 2.45, O 2.48, O 2.50, O 2.70", "guest_moves_Å": 5.7, "film's_largest_move_Å": 2.5, "lesser_sites_passed": 2}], "film's_bonds_changed_at_the_end": {"broken": {"Al–O": 17}, "made": {"Al–O": 19}}, "lasting_change_in_the_film_eV": -0.17}}, "cell 4": {"search": "4 paths that a learned potential proposed, 486 pulls and 13 bands met 181 sites and 48 converged saddles, in 17,051 force calls, of which the last 5,173 gained little or nothing.", "barrier_eV": {"r²SCAN": 5.49, "r²SCAN+rVV10": 5.48, "PBEsol": 5.31, "HSE06": 5.53, "DD-PBE0": 5.59}, "r²SCAN": {"lowest_site": {"film's_bonds_changed": {"broken": {"Al–O": 16}, "made": {"Al–O": 20}}, "neighbours_Å": "O 2.25, O 2.26, O 2.27, O 2.40, O 2.40, O 2.50, O 2.99", "guest's_Bader_charge_e": 2.32, "cell's_moment_μB": 0, "film's_strain_energy_eV": 4.9, "atoms_within_3.6_Å_of_the_guest_xyz": "O 2.04 -0.16 -0.94; O -0.34 0.47 2.18; O -2.00 -1.02 -0.33; O 0.24 -2.20 0.91; O -1.18 0.91 -1.88; O 0.61 2.38 0.50; O 2.10 -0.49 2.06; Al -0.33 2.23 1.99; Al -2.68 0.18 -1.43; Al 1.87 -1.40 -2.20; O 0.75 -2.69 -1.69; Al 1.95 -2.23 1.78; Al 0.68 -0.38 3.39; Al 3.38 0.98 -0.58"}, "highest_top": {"distance_from_the_lowest_site_Å": 5.0, "film's_bonds_changed_since_then": {"broken": {"Al–O": 24}, "made": {"Al–O": 19}}, "neighbours_Å": "O 2.20, O 2.21, O 2.26, O 2.26, O 2.27, O 2.51, O 2.81", "guest's_Bader_charge_e": 2.26, "cell's_moment_μB": 0, "film's_strain_energy_eV": 9.25, "atoms_within_3.6_Å_of_the_guest_xyz": "O -1.70 0.49 1.31; O 1.13 1.90 0.19; O 0.34 -2.16 -0.58; O -1.16 1.41 -1.33; O 1.23 -0.02 -1.91; O -0.19 -1.68 1.85; O 2.54 -0.99 0.65; Al 0.11 2.57 -1.13; Al -1.90 -1.17 1.81; Al 1.28 -2.43 1.00; Al 1.24 -1.75 -2.03; O -2.54 -1.77 0.27; Al -3.07 1.38 0.77; Al 3.33 0.57 0.97; O 1.58 0.22 3.21"}, "hops": [{"top_eV": 3.29, "neighbours_at_the_top_Å": "O 2.11, O 2.19, O 2.22, O 2.47, O 2.50, O 2.54, O 3.08", "next_site_eV": 2.3, "neighbours_there_Å": "O 2.14, O 2.25, O 2.26, O 2.38, O 2.40, O 2.45, O 2.53", "guest_moves_Å": 1.9, "film's_largest_move_Å": 2.2, "lesser_sites_passed": 6}, {"top_eV": 3.47, "neighbours_at_the_top_Å": "O 2.10, O 2.20, O 2.22, O 2.40, O 2.48, O 2.52, O 3.14", "next_site_eV": 2.57, "neighbours_there_Å": "O 2.14, O 2.16, O 2.22, O 2.22, O 2.29, O 2.96, O 3.01", "guest_moves_Å": 2.1, "film's_largest_move_Å": 0.9, "lesser_sites_passed": 1}, {"top_eV": 4.53, "neighbours_at_the_top_Å": "O 2.05, O 2.13, O 2.20, O 2.47, O 2.56, O 2.56, O 2.80", "next_site_eV": 1.67, "neighbours_there_Å": "O 2.12, O 2.19, O 2.30, O 2.34, O 2.39, O 2.63, O 2.81", "guest_moves_Å": 2.9, "film's_largest_move_Å": 2.2, "lesser_sites_passed": 4}, {"top_eV": 5.49, "neighbours_at_the_top_Å": "O 2.20, O 2.21, O 2.26, O 2.26, O 2.27, O 2.51, O 2.81", "next_site_eV": 3.25, "neighbours_there_Å": "O 2.19, O 2.27, O 2.28, O 2.32, O 2.40, O 2.70, O 3.05", "guest_moves_Å": 4.0, "film's_largest_move_Å": 2.2, "lesser_sites_passed": 5}, {"top_eV": 4.15, "neighbours_at_the_top_Å": "O 2.12, O 2.17, O 2.21, O 2.60, O 2.96, O 3.04", "next_site_eV": 2.05, "neighbours_there_Å": "O 2.15, O 2.21, O 2.23, O 2.35, O 2.35, O 2.56, O 3.12", "guest_moves_Å": 2.7, "film's_largest_move_Å": 0.9, "lesser_sites_passed": 1}, {"top_eV": 4.27, "neighbours_at_the_top_Å": "O 2.12, O 2.22, O 2.23, O 2.35, O 2.51, O 2.84, O 2.90, O 3.05", "next_site_eV": 3.58, "neighbours_there_Å": "O 2.09, O 2.11, O 2.18, O 2.23, O 2.41, O 2.82", "guest_moves_Å": 2.8, "film's_largest_move_Å": 2.4, "lesser_sites_passed": 4}], "film's_bonds_changed_at_the_end": {"broken": {"Al–O": 22}, "made": {"Al–O": 17}}, "lasting_change_in_the_film_eV": 1.03}}}, "doubts": ["Some of these results are doubtful; see the notes after them."], "notes_on_the_results": {"doubts": ["In the single step over the highest top in cell 1, one of the film's atoms moves 2.1 Å, and the guest only 0.3 Å. That may be what frees the guest, or a lower chain may avoid it.", "In cell 2 the guest leaves the film damaged, so a lower way probably exists, which may be a collective one.", "In cell 3 the guest leaves the film damaged, so a lower way probably exists, which may be a collective one."]}, "run_times": ["further relaxations at one charge, in r²SCAN at the searches' cutoff, in our DFT code, 4 runs (111 atoms): 391 to 781 s each on 8 vCPUs (AMD EPYC, Intel Xeon).", "a stretch of the search for hops, in r²SCAN at the searches' cutoff, in our DFT code, 9 runs (111 atoms): 547 to 7,452 s each on 8 vCPUs (AMD EPYC, Intel Xeon).", "searches for saddles and their ends with a learned potential, and not DFT, 14 runs (111 atoms): 281 to 730 s each on one shared H100.", "saddles from proposed paths, in r²SCAN at the searches' cutoff, in our DFT code, 4 runs (111 atoms): 1,531 to 4,122 s each on 8 vCPUs (AMD EPYC, Intel Xeon).", "bands that could complete a lower chain, in r²SCAN at the searches' cutoff, in our DFT code, 5 runs (111 atoms): 28 to 46 s each on one H100.", "a stretch of the search for hops, in r²SCAN at the searches' cutoff, in our DFT code, 10 runs (111 atoms): 252 to 1,251 s each on one H100.", "relaxations of the film with the guest taken out, in r²SCAN at the searches' cutoff, in our DFT code, 7 runs (110 atoms): 181 to 362 s each on 4 vCPUs (AMD EPYC 9755, Intel Xeon).", "single points in r²SCAN, with the search for lower states, in our DFT code, 19 runs (110 to 111 atoms): 66 to 768 s each on 8 vCPUs (AMD EPYC 9755, Intel Xeon).", "saddles from proposed paths, in r²SCAN at the searches' cutoff, in our DFT code, 3 runs (111 atoms): 133 to 143 s each on one H100.", "single points in r²SCAN, then r²SCAN+rVV10, then PBEsol, with the search for lower states, in our DFT code, 10 runs (111 atoms): 73 to 192 s each on 8 vCPUs (AMD EPYC, AMD EPYC 9755, Intel Xeon).", "single points in HSE06, then DD-PBE0, with the search for lower states, in our DFT code, 4 runs (111 atoms): 103 to 176 s each on 16 vCPUs (AMD EPYC, AMD EPYC 9755).", "single points in HSE06, then DD-PBE0, with the search for lower states, in our DFT code, 6 runs (111 atoms): 13 s each on one H100.", "a stretch of the search for hops, in r²SCAN at the searches' cutoff, in our DFT code, 2 runs (111 atoms): 4,460 to 5,005 s each on 16 vCPUs (AMD EPYC)."]}